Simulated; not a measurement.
{"material": "amorphous Ti₀.₈Hf₀.₂O₂ on 4H-SiC", "family": "amorphous insulators on GaN and silicon carbide", "design": {"channel": "4H-SiC", "host": "Ti", "guest": "Hf", "share": 0.2, "nitrogen": 0}, "what": "one periodic stack of amorphous Ti₀.₈Hf₀.₂O₂ and 4H-SiC(0001), with two interfaces", "formula": "Hf6Ti24C120H24O72Si120", "method": "Quenched from the melt with the learned potential PET-MAD, and partly relaxed in r²SCAN with the channel's inner planes held. The barriers use this stack's line-up, HSE06 edges for the channel, and dielectric-dependent PBE0 edges for the vibrating glass. The channel is two mirrored halves, whose backs are capped with hydrogen and face each other across a gap.", "check_against_measurements": {"summary": "Barriers for holes were compared with 18 photoemission values from three groups, mostly of simple oxides on GaN. A change of insulator within one group's values was 0.63 eV off, against 1.03 eV for predicting no change, but among the metal oxides alone it was hardly better than predicting no change. Barriers for electrons failed the same check (1.6 eV off, no better than no change), and oxynitrides, the interface's own dipole and the other properties are unchecked.", "properties": {"barrier for holes": {"bar": "missed, with an error in a change of 0.63 eV, where 0.5 was allowed and predicting no change gives 1.03", "least_change_taken_as_resolved": "0.65 eV"}}, "failed": {"barrier for electrons": "an error in a change of 1.63 eV, against a bar of 0.50 and 1.60 for predicting no change"}}, "known_limit": "Against 12 measured cases on GaN and SiC, ten of this method's conduction edges were within about 0.8 eV, as often high as low. MgO's was about 3 eV too low, and that of an oxide of Al and Ti 1.5 eV too high. So a change in the barrier for electrons between insulators was no better than predicting none.", "caveats": ["By our own rule, a cell is partly crystallised if its cations' strongest Bragg peak is over half a perfect crystal's. Glassy ones have 0.15 to 0.4 of it, and some lie between.", "The hybrid's gaps of these glasses can miss those of real films by about 2 eV either way. Silica's is 9.9 eV against a measured 8.9 (Afanas'ev and Stesmans, 2000), and MgO's barriers on GaN are 2.3 eV for holes and 0.1 for electrons, against a measured 1.2 and 2.8 (Supardan and colleagues, 2019)."], "quench_ps": 13.8, "partly_crystallised": false, "strongest_bragg_peak_of_the_cations": 0.346, "barriers_ev": {"electrons": -0.204, "holes": 1.874}, "r2scan_gap_at_one_k_point_ev": 1.575, "largest_force_left_ev_angstrom": 0.074, "structure_from_learned_potential": {"lattice_angstrom": [[9.228, 5.328, 0.0], [-9.228, 5.328, 0.0], [0.0, 0.0, 43.283]], "sites_fractional": [["Si", 0.003, 0.5005, 0.6327], ["Si", 0.1665, 0.837, 0.6332], ["Si", 0.9986, 0.0005, 0.6325], ["Si", 0.1641, 0.329, 0.6333], ["Si", 0.3326, 0.665, 0.6327], ["Si", 0.332, 0.167, 0.6345], ["Si", 0.5043, 0.5015, 0.6325], ["Si", 0.6628, 0.8334, 0.6337], ["Si", 0.4982, 0.0008, 0.6333], ["Si", 0.6724, 0.3382, 0.6326], ["Si", 0.8343, 0.6673, 0.6326], ["Si", 0.8319, 0.1649, 0.6336], ["C", 0.1675, 0.6688, 0.619], ["C", 0.3336, 0.0027, 0.6189], ["C", 0.1672, 0.1663, 0.6185], ["C", 0.3331, 0.4971, 0.619], ["C", 0.4978, 0.8333, 0.6186], ["C", 0.5012, 0.3326, 0.6195], ["C", 0.6676, 0.6695, 0.6184], ["C", 0.8303, 0.999, 0.619], ["C", 0.6673, 0.1678, 0.6191], ["C", 0.8373, 0.5024, 0.6178], ["C", 0.9995, 0.8344, 0.6185], ["C", 0.999, 0.3312, 0.6186], ["Si", 0.1667, 0.6672, 0.5752], ["Si", 0.3333, 0.0007, 0.5752], ["Si", 0.1671, 0.1667, 0.575], ["Si", 0.3332, 0.4992, 0.5752], ["Si", 0.4995, 0.8333, 0.5751], ["Si", 0.4999, 0.3328, 0.5753], ["Si", 0.6668, 0.6675, 0.575], ["Si", 0.8324, 0.9997, 0.5752], ["Si", 0.6669, 0.1669, 0.5752], ["Si", 0.8342, 0.5004, 0.5747], ["Si", 0.9998, 0.8334, 0.575], ["Si", 0.9996, 0.3326, 0.575], ["C", 0.1667, 0.5, 0.5605], ["C", 0.3333, 0.8333, 0.5605], ["C", 0.1667, 1.0, 0.5605], ["C", 0.3333, 0.3333, 0.5605], ["C", 0.5, 0.6667, 0.5605], ["C", 0.5, 0.1667, 0.5605], ["C", 0.6667, 0.5, 0.5605], ["C", 0.8333, 0.8333, 0.5605], ["C", 0.6667, 1.0, 0.5605], ["C", 0.8333, 0.3333, 0.5605], ["C", 0.0, 0.6667, 0.5605], ["C", 0.0, 0.1667, 0.5605], ["Si", 0.1667, 0.5, 0.5168], ["Si", 0.3333, 0.8333, 0.5168], ["Si", 0.1667, 1.0, 0.5168], ["Si", 0.3333, 0.3333, 0.5168], ["Si", 0.5, 0.6667, 0.5168], ["Si", 0.5, 0.1667, 0.5168], ["Si", 0.6667, 0.5, 0.5168], ["Si", 0.8333, 0.8333, 0.5168], ["Si", 0.6667, 1.0, 0.5168], ["Si", 0.8333, 0.3333, 0.5168], ["Si", 0.0, 0.6667, 0.5168], ["Si", 0.0, 0.1667, 0.5168], ["C", 0.1667, 0.6667, 0.5022], ["C", 0.3333, 0.0, 0.5022], ["C", 0.1667, 0.1667, 0.5022], ["C", 0.3333, 0.5, 0.5022], ["C", 0.5, 0.8333, 0.5022], ["C", 0.5, 0.3333, 0.5022], ["C", 0.6667, 0.6667, 0.5022], ["C", 0.8333, 0.0, 0.5022], ["C", 0.6667, 0.1667, 0.5022], ["C", 0.8333, 0.5, 0.5022], ["C", 0.0, 0.8333, 0.5022], ["C", 0.0, 0.3333, 0.5022], ["Si", 0.1667, 0.6667, 0.4586], ["Si", 0.3333, 0.0, 0.4586], ["Si", 0.1667, 0.1667, 0.4586], ["Si", 0.3333, 0.5, 0.4586], ["Si", 0.5, 0.8333, 0.4586], ["Si", 0.5, 0.3333, 0.4586], ["Si", 0.6667, 0.6667, 0.4586], ["Si", 0.8333, 0.0, 0.4586], ["Si", 0.6667, 0.1667, 0.4586], ["Si", 0.8333, 0.5, 0.4586], ["Si", 0.0, 0.8333, 0.4586], ["Si", 0.0, 0.3333, 0.4586], ["C", 1.0, 0.5, 0.4442], ["C", 0.1667, 0.8333, 0.4442], ["C", 0.0, 0.0, 0.4442], ["C", 0.1667, 0.3333, 0.4442], ["C", 0.3333, 0.6667, 0.4442], ["C", 0.3333, 0.1667, 0.4442], ["C", 0.5, 0.5, 0.4442], ["C", 0.6667, 0.8333, 0.4442], ["C", 0.5, 1.0, 0.4442], ["C", 0.6667, 0.3333, 0.4442], ["C", 0.8333, 0.6667, 0.4442], ["C", 0.8333, 0.1667, 0.4442], ["Si", 1.0, 0.5, 0.4004], ["Si", 0.1667, 0.8333, 0.4004], ["Si", 0.0, 0.0, 0.4004], ["Si", 0.1667, 0.3333, 0.4004], ["Si", 0.3333, 0.6667, 0.4004], ["Si", 0.3333, 0.1667, 0.4004], ["Si", 0.5, 0.5, 0.4004], ["Si", 0.6667, 0.8333, 0.4004], ["Si", 0.5, 1.0, 0.4004], ["Si", 0.6667, 0.3333, 0.4004], ["Si", 0.8333, 0.6667, 0.4004], ["Si", 0.8333, 0.1667, 0.4004], ["C", 0.1667, 0.6667, 0.3859], ["C", 0.3333, 0.0, 0.3859], ["C", 0.1667, 0.1667, 0.3859], ["C", 0.3333, 0.5, 0.3859], ["C", 0.5, 0.8333, 0.3859], ["C", 0.5, 0.3333, 0.3859], ["C", 0.6667, 0.6667, 0.3859], ["C", 0.8333, 0.0, 0.3859], ["C", 0.6667, 0.1667, 0.3859], ["C", 0.8333, 0.5, 0.3859], ["C", 0.0, 0.8333, 0.3859], ["C", 0.0, 0.3333, 0.3859], ["H", 0.1667, 0.6667, 0.3612], ["H", 0.3333, 0.0, 0.3612], ["H", 0.1667, 0.1667, 0.3612], ["H", 0.3333, 0.5, 0.3612], ["H", 0.5, 0.8333, 0.3612], ["H", 0.5, 0.3333, 0.3612], ["H", 0.6667, 0.6667, 0.3612], ["H", 0.8333, 0.0, 0.3612], ["H", 0.6667, 0.1667, 0.3612], ["H", 0.8333, 0.5, 0.3612], ["H", 0.0, 0.8333, 0.3612], ["H", 0.0, 0.3333, 0.3612], ["Si", 0.9983, 0.5019, 0.0002], ["Si", 0.1705, 0.8374, 0.0], ["Si", 0.9998, 0.0052, 0.9982], ["Si", 0.1633, 0.3335, 0.9983], ["Si", 0.3356, 0.6727, 0.9983], ["Si", 0.3348, 0.1706, 0.0008], ["Si", 0.5009, 0.5027, 0.9996], ["Si", 0.6708, 0.836, 0.9991], ["Si", 0.499, 0.0033, 0.9999], ["Si", 0.6675, 0.3368, 0.0002], ["Si", 0.8343, 0.6709, 0.0001], ["Si", 0.834, 0.171, 0.9999], ["C", 0.1673, 0.6685, 0.014], ["C", 0.3338, 0.0029, 0.0151], ["C", 0.1667, 0.1693, 0.0138], ["C", 0.3321, 0.5025, 0.0125], ["C", 0.5024, 0.8371, 0.0135], ["C", 0.5013, 0.337, 0.0148], ["C", 0.6671, 0.6684, 0.0146], ["C", 0.8347, 0.0042, 0.0143], ["C", 0.6662, 0.1688, 0.0143], ["C", 0.8331, 0.5032, 0.0147], ["C", 0.0025, 0.8386, 0.0136], ["C", 0.0004, 0.3368, 0.0146], ["Si", 0.1669, 0.6667, 0.0578], ["Si", 0.3333, 0.0003, 0.0584], ["Si", 0.1662, 0.1669, 0.0577], ["Si", 0.3327, 0.5005, 0.0572], ["Si", 0.5006, 0.834, 0.0576], ["Si", 0.5004, 0.3342, 0.0582], ["Si", 0.6667, 0.6668, 0.058], ["Si", 0.8337, 0.0007, 0.0578], ["Si", 0.6665, 0.1667, 0.058], ["Si", 0.8331, 0.5005, 0.0582], ["Si", 0.0006, 0.8347, 0.0577], ["Si", 0.0003, 0.3339, 0.058], ["C", 0.1667, 0.5, 0.0726], ["C", 0.3333, 0.8333, 0.0726], ["C", 0.1667, 1.0, 0.0726], ["C", 0.3333, 0.3333, 0.0726], ["C", 0.5, 0.6667, 0.0726], ["C", 0.5, 0.1667, 0.0726], ["C", 0.6667, 0.5, 0.0726], ["C", 0.8333, 0.8333, 0.0726], ["C", 0.6667, 1.0, 0.0726], ["C", 0.8333, 0.3333, 0.0726], ["C", 0.0, 0.6667, 0.0726], ["C", 0.0, 0.1667, 0.0726], ["Si", 0.1667, 0.5, 0.1163], ["Si", 0.3333, 0.8333, 0.1163], ["Si", 0.1667, 1.0, 0.1163], ["Si", 0.3333, 0.3333, 0.1163], ["Si", 0.5, 0.6667, 0.1163], ["Si", 0.5, 0.1667, 0.1163], ["Si", 0.6667, 0.5, 0.1163], ["Si", 0.8333, 0.8333, 0.1163], ["Si", 0.6667, 1.0, 0.1163], ["Si", 0.8333, 0.3333, 0.1163], ["Si", 0.0, 0.6667, 0.1163], ["Si", 0.0, 0.1667, 0.1163], ["C", 0.1667, 0.6667, 0.1309], ["C", 0.3333, 0.0, 0.1309], ["C", 0.1667, 0.1667, 0.1309], ["C", 0.3333, 0.5, 0.1309], ["C", 0.5, 0.8333, 0.1309], ["C", 0.5, 0.3333, 0.1309], ["C", 0.6667, 0.6667, 0.1309], ["C", 0.8333, 0.0, 0.1309], ["C", 0.6667, 0.1667, 0.1309], ["C", 0.8333, 0.5, 0.1309], ["C", 0.0, 0.8333, 0.1309], ["C", 0.0, 0.3333, 0.1309], ["Si", 0.1667, 0.6667, 0.1745], ["Si", 0.3333, 0.0, 0.1745], ["Si", 0.1667, 0.1667, 0.1745], ["Si", 0.3333, 0.5, 0.1745], ["Si", 0.5, 0.8333, 0.1745], ["Si", 0.5, 0.3333, 0.1745], ["Si", 0.6667, 0.6667, 0.1745], ["Si", 0.8333, 0.0, 0.1745], ["Si", 0.6667, 0.1667, 0.1745], ["Si", 0.8333, 0.5, 0.1745], ["Si", 0.0, 0.8333, 0.1745], ["Si", 0.0, 0.3333, 0.1745], ["C", 1.0, 0.5, 0.1889], ["C", 0.1667, 0.8333, 0.1889], ["C", 0.0, 0.0, 0.1889], ["C", 0.1667, 0.3333, 0.1889], ["C", 0.3333, 0.6667, 0.1889], ["C", 0.3333, 0.1667, 0.1889], ["C", 0.5, 0.5, 0.1889], ["C", 0.6667, 0.8333, 0.1889], ["C", 0.5, 1.0, 0.1889], ["C", 0.6667, 0.3333, 0.1889], ["C", 0.8333, 0.6667, 0.1889], ["C", 0.8333, 0.1667, 0.1889], ["Si", 1.0, 0.5, 0.2327], ["Si", 0.1667, 0.8333, 0.2327], ["Si", 0.0, 0.0, 0.2327], ["Si", 0.1667, 0.3333, 0.2327], ["Si", 0.3333, 0.6667, 0.2327], ["Si", 0.3333, 0.1667, 0.2327], ["Si", 0.5, 0.5, 0.2327], ["Si", 0.6667, 0.8333, 0.2327], ["Si", 0.5, 1.0, 0.2327], ["Si", 0.6667, 0.3333, 0.2327], ["Si", 0.8333, 0.6667, 0.2327], ["Si", 0.8333, 0.1667, 0.2327], ["C", 0.1667, 0.6667, 0.2473], ["C", 0.3333, 0.0, 0.2473], ["C", 0.1667, 0.1667, 0.2473], ["C", 0.3333, 0.5, 0.2473], ["C", 0.5, 0.8333, 0.2473], ["C", 0.5, 0.3333, 0.2473], ["C", 0.6667, 0.6667, 0.2473], ["C", 0.8333, 0.0, 0.2473], ["C", 0.6667, 0.1667, 0.2473], ["C", 0.8333, 0.5, 0.2473], ["C", 0.0, 0.8333, 0.2473], ["C", 0.0, 0.3333, 0.2473], ["H", 0.1667, 0.6667, 0.272], ["H", 0.3333, 0.0, 0.272], ["H", 0.1667, 0.1667, 0.272], ["H", 0.3333, 0.5, 0.272], ["H", 0.5, 0.8333, 0.272], ["H", 0.5, 0.3333, 0.272], ["H", 0.6667, 0.6667, 0.272], ["H", 0.8333, 0.0, 0.272], ["H", 0.6667, 0.1667, 0.272], ["H", 0.8333, 0.5, 0.272], ["H", 0.0, 0.8333, 0.272], ["H", 0.0, 0.3333, 0.272], ["O", 0.4769, 0.7779, 0.7209], ["Ti", 0.7264, 0.4415, 0.8224], ["Ti", 0.84, 0.3392, 0.9335], ["O", 0.668, 0.3291, 0.9621], ["O", 0.3312, 0.8137, 0.792], ["O", 0.6882, 0.2042, 0.7206], ["Ti", 0.3667, 0.304, 0.7083], ["O", 0.3534, 0.4739, 0.8327], ["O", 0.5204, 0.8897, 0.9101], ["Ti", 0.6961, 0.0494, 0.9015], ["O", 0.6775, 0.6691, 0.9099], ["O", 0.0124, 0.4889, 0.6705], ["O", 0.5228, 0.5079, 0.6703], ["O", 0.9882, 0.074, 0.7781], ["Ti", 0.0401, 0.5605, 0.87], ["O", 0.9671, 0.8235, 0.9121], ["O", 0.8411, 0.2237, 0.7684], ["O", 0.6764, 0.6647, 0.7196], ["Ti", 0.2033, 0.9707, 0.7051], ["O", 0.1932, 0.9881, 0.794], ["Ti", 0.1551, 0.098, 0.761], ["O", 0.9177, 0.2606, 0.9092], ["Ti", 0.4331, 0.1866, 0.8739], ["O", 0.3202, 0.1331, 0.7312], ["O", 0.8475, 0.6827, 0.9623], ["O", 0.5663, 0.2941, 0.8419], ["O", 0.9103, 0.5097, 0.9063], ["O", 0.3443, 0.6975, 0.9605], ["Hf", 0.565, 0.6759, 0.8118], ["Ti", 0.3452, 0.796, 0.7501], ["O", 0.7051, 0.8409, 0.7863], ["O", 0.3787, 0.0488, 0.9071], ["O", 0.9988, 0.0143, 0.6697], ["O", 0.5136, 0.7948, 0.8381], ["O", 0.0281, 0.6526, 0.7852], ["O", 0.1274, 0.7261, 0.8462], ["O", 0.9865, 0.3368, 0.7191], ["O", 0.6877, 0.8316, 0.9622], ["O", 0.644, 0.832, 0.6719], ["O", 0.3, 0.2131, 0.8545], ["Ti", 0.3578, 0.1539, 0.8126], ["Ti", 0.3529, 0.8299, 0.9319], ["O", 0.644, 0.0507, 0.7983], ["Ti", 0.2458, 0.3791, 0.8723], ["O", 0.5056, 0.3275, 0.9068], ["Ti", 0.2726, 0.4296, 0.7948], ["Ti", 0.8351, 0.3443, 0.6976], ["O", 0.3222, 0.1674, 0.6731], ["O", 0.9908, 0.0118, 0.96], ["O", 0.388, 0.0244, 0.8404], ["Ti", 0.8182, 0.8312, 0.9314], ["O", 0.981, 0.5013, 0.9622], ["Ti", 0.523, 0.5058, 0.9206], ["Hf", 0.0133, 0.6925, 0.9336], ["O", 0.1906, 0.717, 0.9083], ["Ti", 0.645, 0.1831, 0.7665], ["O", 0.6999, 0.3607, 0.6702], ["Ti", 0.8024, 0.0253, 0.7729], ["Hf", 0.9907, 0.1314, 0.7042], ["O", 0.4199, 0.5886, 0.7776], ["Ti", 0.528, 0.6595, 0.6996], ["O", 0.3643, 0.4894, 0.7142], ["Hf", 0.1848, 0.4974, 0.7011], ["O", 0.3274, 0.6466, 0.6703], ["O", 0.5195, 0.9911, 0.7467], ["O", 0.4893, 0.1877, 0.7846], ["O", 0.1513, 0.3174, 0.6717], ["O", 0.1419, 0.313, 0.9608], ["O", 0.1819, 0.5972, 0.7397], ["O", 0.5472, 0.3782, 0.7196], ["Ti", 0.7153, 0.5333, 0.7016], ["O", 0.801, 0.0127, 0.728], ["O", 0.5014, 0.0035, 0.6708], ["O", 0.8362, 0.9958, 0.9113], ["O", 0.3793, 0.5037, 0.8978], ["O", 0.482, 0.0086, 0.9617], ["O", 0.6846, 0.585, 0.8208], ["O", 0.8523, 0.4949, 0.7217], ["O", 0.1021, 0.4226, 0.7919], ["Ti", 0.0157, 0.177, 0.9319], ["O", 0.1271, 0.4536, 0.8662], ["O", 0.2413, 0.8601, 0.7303], ["O", 0.1814, 0.8328, 0.962], ["O", 0.1392, 0.2272, 0.9001], ["O", 0.7611, 0.3935, 0.7828], ["O", 0.2822, 0.2589, 0.7883], ["O", 0.5009, 0.4998, 0.9619], ["O", 0.1668, 0.8546, 0.6704], ["O", 0.8276, 0.1608, 0.6726], ["Hf", 0.9742, 0.4568, 0.7648], ["O", 0.6614, 0.1974, 0.9153], ["O", 0.0507, 0.9734, 0.7252], ["Ti", 0.5329, 0.9685, 0.8325], ["Ti", 0.4869, 0.1729, 0.9381], ["O", 0.171, 0.2468, 0.7304], ["O", 0.882, 0.4734, 0.8447], ["O", 0.828, 0.6562, 0.6699], ["Hf", 0.616, 0.9911, 0.7056], ["Ti", 0.1609, 0.7959, 0.8075], ["O", 0.672, 0.0681, 0.8613], ["O", 0.8432, 0.1884, 0.9622], ["O", 0.3516, 0.1766, 0.9632]]}, "structure_after_r2scan": {"lattice_angstrom": [[9.228, 5.328, 0.0], [-9.228, 5.328, 0.0], [0.0, 0.0, 43.283]], "sites_fractional": [["Si", 0.0006, 0.4979, 0.6328], ["Si", 0.1649, 0.8342, 0.6331], ["Si", 0.9974, 0.9982, 0.6325], ["Si", 0.1619, 0.3264, 0.6333], ["Si", 0.3311, 0.6631, 0.6328], ["Si", 0.3303, 0.1647, 0.6343], ["Si", 0.503, 0.4992, 0.6324], ["Si", 0.6611, 0.8307, 0.6338], ["Si", 0.4966, 0.9983, 0.6334], ["Si", 0.6701, 0.3354, 0.6325], ["Si", 0.8329, 0.6652, 0.6328], ["Si", 0.83, 0.1624, 0.6336], ["C", 0.1658, 0.6663, 0.6191], ["C", 0.3322, 0.0005, 0.619], ["C", 0.1656, 0.1643, 0.6185], ["C", 0.3317, 0.4952, 0.6193], ["C", 0.4965, 0.8314, 0.6187], ["C", 0.4996, 0.3306, 0.6195], ["C", 0.6664, 0.6675, 0.6185], ["C", 0.8291, 0.9969, 0.6192], ["C", 0.6656, 0.1655, 0.6193], ["C", 0.8354, 0.5002, 0.618], ["C", 0.998, 0.8323, 0.6186], ["C", 0.9973, 0.3292, 0.6188], ["Si", 0.1664, 0.6668, 0.5752], ["Si", 0.3331, 0.0003, 0.5753], ["Si", 0.1668, 0.1664, 0.575], ["Si", 0.3329, 0.4987, 0.5752], ["Si", 0.4992, 0.8329, 0.5751], ["Si", 0.4996, 0.3323, 0.5753], ["Si", 0.6668, 0.6673, 0.575], ["Si", 0.8321, 0.9992, 0.5752], ["Si", 0.6667, 0.1665, 0.5752], ["Si", 0.834, 0.5002, 0.5748], ["Si", 0.9995, 0.833, 0.575], ["Si", 0.9992, 0.3322, 0.5751], ["C", 0.1667, 0.5, 0.5605], ["C", 0.3333, 0.8333, 0.5605], ["C", 0.1667, 1.0, 0.5605], ["C", 0.3333, 0.3333, 0.5605], ["C", 0.5, 0.6667, 0.5605], ["C", 0.5, 0.1667, 0.5605], ["C", 0.6667, 0.5, 0.5605], ["C", 0.8333, 0.8333, 0.5605], ["C", 0.6667, 1.0, 0.5605], ["C", 0.8333, 0.3333, 0.5605], ["C", 0.0, 0.6667, 0.5605], ["C", 0.0, 0.1667, 0.5605], ["Si", 0.1667, 0.5, 0.5168], ["Si", 0.3333, 0.8333, 0.5168], ["Si", 0.1667, 1.0, 0.5168], ["Si", 0.3333, 0.3333, 0.5168], ["Si", 0.5, 0.6667, 0.5168], ["Si", 0.5, 0.1667, 0.5168], ["Si", 0.6667, 0.5, 0.5168], ["Si", 0.8333, 0.8333, 0.5168], ["Si", 0.6667, 1.0, 0.5168], ["Si", 0.8333, 0.3333, 0.5168], ["Si", 0.0, 0.6667, 0.5168], ["Si", 0.0, 0.1667, 0.5168], ["C", 0.1667, 0.6667, 0.5022], ["C", 0.3333, 0.0, 0.5022], ["C", 0.1667, 0.1667, 0.5022], ["C", 0.3333, 0.5, 0.5022], ["C", 0.5, 0.8333, 0.5022], ["C", 0.5, 0.3333, 0.5022], ["C", 0.6667, 0.6667, 0.5022], ["C", 0.8333, 0.0, 0.5022], ["C", 0.6667, 0.1667, 0.5022], ["C", 0.8333, 0.5, 0.5022], ["C", 0.0, 0.8333, 0.5022], ["C", 0.0, 0.3333, 0.5022], ["Si", 0.1667, 0.6667, 0.4586], ["Si", 0.3333, 0.0, 0.4586], ["Si", 0.1667, 0.1667, 0.4586], ["Si", 0.3333, 0.5, 0.4586], ["Si", 0.5, 0.8333, 0.4586], ["Si", 0.5, 0.3333, 0.4586], ["Si", 0.6667, 0.6667, 0.4586], ["Si", 0.8333, 0.0, 0.4586], ["Si", 0.6667, 0.1667, 0.4586], ["Si", 0.8333, 0.5, 0.4586], ["Si", 0.0, 0.8333, 0.4586], ["Si", 0.0, 0.3333, 0.4586], ["C", 1.0, 0.5, 0.4442], ["C", 0.1667, 0.8333, 0.4442], ["C", 0.0, 0.0, 0.4442], ["C", 0.1667, 0.3333, 0.4442], ["C", 0.3333, 0.6667, 0.4442], ["C", 0.3333, 0.1667, 0.4442], ["C", 0.5, 0.5, 0.4442], ["C", 0.6667, 0.8333, 0.4442], ["C", 0.5, 1.0, 0.4442], ["C", 0.6667, 0.3333, 0.4442], ["C", 0.8333, 0.6667, 0.4442], ["C", 0.8333, 0.1667, 0.4442], ["Si", 1.0, 0.5, 0.4004], ["Si", 0.1667, 0.8333, 0.4004], ["Si", 0.0, 0.0, 0.4004], ["Si", 0.1667, 0.3333, 0.4004], ["Si", 0.3333, 0.6667, 0.4004], ["Si", 0.3333, 0.1667, 0.4004], ["Si", 0.5, 0.5, 0.4004], ["Si", 0.6667, 0.8333, 0.4004], ["Si", 0.5, 1.0, 0.4004], ["Si", 0.6667, 0.3333, 0.4004], ["Si", 0.8333, 0.6667, 0.4004], ["Si", 0.8333, 0.1667, 0.4004], ["C", 0.1667, 0.6667, 0.3859], ["C", 0.3333, 0.0, 0.3859], ["C", 0.1667, 0.1667, 0.3859], ["C", 0.3333, 0.5, 0.3859], ["C", 0.5, 0.8333, 0.3859], ["C", 0.5, 0.3333, 0.3859], ["C", 0.6667, 0.6667, 0.3859], ["C", 0.8333, 0.0, 0.3859], ["C", 0.6667, 0.1667, 0.3859], ["C", 0.8333, 0.5, 0.3859], ["C", 0.0, 0.8333, 0.3859], ["C", 0.0, 0.3333, 0.3859], ["H", 0.1667, 0.6667, 0.3612], ["H", 0.3333, 0.0, 0.3612], ["H", 0.1667, 0.1667, 0.3612], ["H", 0.3333, 0.5, 0.3612], ["H", 0.5, 0.8333, 0.3612], ["H", 0.5, 0.3333, 0.3612], ["H", 0.6667, 0.6667, 0.3612], ["H", 0.8333, 0.0, 0.3612], ["H", 0.6667, 0.1667, 0.3612], ["H", 0.8333, 0.5, 0.3612], ["H", 0.0, 0.8333, 0.3612], ["H", 0.0, 0.3333, 0.3612], ["Si", 0.9986, 0.4998, 0.0007], ["Si", 0.1704, 0.8353, 0.0002], ["Si", 0.0002, 0.0029, 0.9988], ["Si", 0.1643, 0.3316, 0.9988], ["Si", 0.3356, 0.6708, 0.9988], ["Si", 0.3353, 0.1682, 0.0011], ["Si", 0.5009, 0.5007, 0.0], ["Si", 0.671, 0.8341, 0.9994], ["Si", 0.4995, 0.0008, 0.0005], ["Si", 0.6677, 0.3343, 0.0005], ["Si", 0.8347, 0.669, 0.0006], ["Si", 0.8348, 0.169, 0.0003], ["C", 0.1674, 0.6668, 0.0142], ["C", 0.3339, 0.0008, 0.0152], ["C", 0.1676, 0.1675, 0.0139], ["C", 0.3326, 0.5011, 0.0126], ["C", 0.5028, 0.8351, 0.0137], ["C", 0.5016, 0.3352, 0.0148], ["C", 0.6673, 0.6665, 0.0146], ["C", 0.8349, 0.0024, 0.0144], ["C", 0.6668, 0.167, 0.0145], ["C", 0.8331, 0.5013, 0.0147], ["C", 0.0027, 0.8367, 0.0138], ["C", 0.0012, 0.3352, 0.0147], ["Si", 0.1668, 0.6664, 0.0579], ["Si", 0.3331, 0.9999, 0.0584], ["Si", 0.1664, 0.1665, 0.0578], ["Si", 0.3327, 0.5001, 0.0574], ["Si", 0.5007, 0.8337, 0.0577], ["Si", 0.5006, 0.3339, 0.0582], ["Si", 0.6667, 0.6664, 0.0581], ["Si", 0.8336, 0.0004, 0.0579], ["Si", 0.6666, 0.1663, 0.0581], ["Si", 0.8328, 0.5001, 0.0582], ["Si", 0.0007, 0.8344, 0.0578], ["Si", 0.0004, 0.3337, 0.0581], ["C", 0.1667, 0.5, 0.0726], ["C", 0.3333, 0.8333, 0.0726], ["C", 0.1667, 1.0, 0.0726], ["C", 0.3333, 0.3333, 0.0726], ["C", 0.5, 0.6667, 0.0726], ["C", 0.5, 0.1667, 0.0726], ["C", 0.6667, 0.5, 0.0726], ["C", 0.8333, 0.8333, 0.0726], ["C", 0.6667, 1.0, 0.0726], ["C", 0.8333, 0.3333, 0.0726], ["C", 0.0, 0.6667, 0.0726], ["C", 0.0, 0.1667, 0.0726], ["Si", 0.1667, 0.5, 0.1163], ["Si", 0.3333, 0.8333, 0.1163], ["Si", 0.1667, 1.0, 0.1163], ["Si", 0.3333, 0.3333, 0.1163], ["Si", 0.5, 0.6667, 0.1163], ["Si", 0.5, 0.1667, 0.1163], ["Si", 0.6667, 0.5, 0.1163], ["Si", 0.8333, 0.8333, 0.1163], ["Si", 0.6667, 1.0, 0.1163], ["Si", 0.8333, 0.3333, 0.1163], ["Si", 0.0, 0.6667, 0.1163], ["Si", 0.0, 0.1667, 0.1163], ["C", 0.1667, 0.6667, 0.1309], ["C", 0.3333, 0.0, 0.1309], ["C", 0.1667, 0.1667, 0.1309], ["C", 0.3333, 0.5, 0.1309], ["C", 0.5, 0.8333, 0.1309], ["C", 0.5, 0.3333, 0.1309], ["C", 0.6667, 0.6667, 0.1309], ["C", 0.8333, 0.0, 0.1309], ["C", 0.6667, 0.1667, 0.1309], ["C", 0.8333, 0.5, 0.1309], ["C", 0.0, 0.8333, 0.1309], ["C", 0.0, 0.3333, 0.1309], ["Si", 0.1667, 0.6667, 0.1745], ["Si", 0.3333, 0.0, 0.1745], ["Si", 0.1667, 0.1667, 0.1745], ["Si", 0.3333, 0.5, 0.1745], ["Si", 0.5, 0.8333, 0.1745], ["Si", 0.5, 0.3333, 0.1745], ["Si", 0.6667, 0.6667, 0.1745], ["Si", 0.8333, 0.0, 0.1745], ["Si", 0.6667, 0.1667, 0.1745], ["Si", 0.8333, 0.5, 0.1745], ["Si", 0.0, 0.8333, 0.1745], ["Si", 0.0, 0.3333, 0.1745], ["C", 1.0, 0.5, 0.1889], ["C", 0.1667, 0.8333, 0.1889], ["C", 0.0, 0.0, 0.1889], ["C", 0.1667, 0.3333, 0.1889], ["C", 0.3333, 0.6667, 0.1889], ["C", 0.3333, 0.1667, 0.1889], ["C", 0.5, 0.5, 0.1889], ["C", 0.6667, 0.8333, 0.1889], ["C", 0.5, 1.0, 0.1889], ["C", 0.6667, 0.3333, 0.1889], ["C", 0.8333, 0.6667, 0.1889], ["C", 0.8333, 0.1667, 0.1889], ["Si", 1.0, 0.5, 0.2327], ["Si", 0.1667, 0.8333, 0.2327], ["Si", 0.0, 0.0, 0.2327], ["Si", 0.1667, 0.3333, 0.2327], ["Si", 0.3333, 0.6667, 0.2327], ["Si", 0.3333, 0.1667, 0.2327], ["Si", 0.5, 0.5, 0.2327], ["Si", 0.6667, 0.8333, 0.2327], ["Si", 0.5, 1.0, 0.2327], ["Si", 0.6667, 0.3333, 0.2327], ["Si", 0.8333, 0.6667, 0.2327], ["Si", 0.8333, 0.1667, 0.2327], ["C", 0.1667, 0.6667, 0.2473], ["C", 0.3333, 0.0, 0.2473], ["C", 0.1667, 0.1667, 0.2473], ["C", 0.3333, 0.5, 0.2473], ["C", 0.5, 0.8333, 0.2473], ["C", 0.5, 0.3333, 0.2473], ["C", 0.6667, 0.6667, 0.2473], ["C", 0.8333, 0.0, 0.2473], ["C", 0.6667, 0.1667, 0.2473], ["C", 0.8333, 0.5, 0.2473], ["C", 0.0, 0.8333, 0.2473], ["C", 0.0, 0.3333, 0.2473], ["H", 0.1667, 0.6667, 0.272], ["H", 0.3333, 0.0, 0.272], ["H", 0.1667, 0.1667, 0.272], ["H", 0.3333, 0.5, 0.272], ["H", 0.5, 0.8333, 0.272], ["H", 0.5, 0.3333, 0.272], ["H", 0.6667, 0.6667, 0.272], ["H", 0.8333, 0.0, 0.272], ["H", 0.6667, 0.1667, 0.272], ["H", 0.8333, 0.5, 0.272], ["H", 0.0, 0.8333, 0.272], ["H", 0.0, 0.3333, 0.272], ["O", 0.4738, 0.7713, 0.7211], ["Ti", 0.7349, 0.4295, 0.8246], ["Ti", 0.8461, 0.3344, 0.9338], ["O", 0.6682, 0.3237, 0.9622], ["O", 0.3266, 0.7955, 0.7908], ["O", 0.6871, 0.1975, 0.7216], ["Ti", 0.3622, 0.2958, 0.7085], ["O", 0.3519, 0.4598, 0.8325], ["O", 0.5185, 0.8748, 0.9109], ["Ti", 0.6923, 0.0335, 0.9024], ["O", 0.6781, 0.661, 0.911], ["O", 0.0075, 0.4843, 0.6708], ["O", 0.5223, 0.5047, 0.6703], ["O", 0.9801, 0.0532, 0.7795], ["Ti", 0.0537, 0.5599, 0.8716], ["O", 0.968, 0.8185, 0.9125], ["O", 0.8372, 0.2049, 0.7688], ["O", 0.6691, 0.6555, 0.7199], ["Ti", 0.1967, 0.9629, 0.7047], ["O", 0.1858, 0.9666, 0.7938], ["Ti", 0.1456, 0.0834, 0.7607], ["O", 0.9363, 0.2673, 0.9107], ["Ti", 0.4479, 0.1788, 0.8745], ["O", 0.3139, 0.1237, 0.7313], ["O", 0.849, 0.6803, 0.9626], ["O", 0.6046, 0.2855, 0.8496], ["O", 0.9141, 0.5049, 0.9064], ["O", 0.3432, 0.6943, 0.9609], ["Hf", 0.5608, 0.6544, 0.8121], ["Ti", 0.3392, 0.7891, 0.7489], ["O", 0.6995, 0.8214, 0.7865], ["O", 0.3871, 0.0404, 0.9076], ["O", 0.9979, 0.0097, 0.6699], ["O", 0.5089, 0.776, 0.8379], ["O", 0.0211, 0.6326, 0.7854], ["O", 0.1451, 0.7212, 0.846], ["O", 0.9834, 0.331, 0.7195], ["O", 0.6884, 0.8286, 0.9625], ["O", 0.641, 0.8263, 0.6721], ["O", 0.3179, 0.2073, 0.8527], ["Ti", 0.343, 0.1257, 0.8133], ["Ti", 0.3531, 0.8263, 0.9326], ["O", 0.6404, 0.0311, 0.7982], ["Ti", 0.2487, 0.3681, 0.873], ["O", 0.5056, 0.3185, 0.9082], ["Ti", 0.2711, 0.4108, 0.7948], ["Ti", 0.8296, 0.3382, 0.6977], ["O", 0.3195, 0.1638, 0.673], ["O", 0.9923, 0.0077, 0.9606], ["O", 0.3958, 0.0161, 0.8411], ["Ti", 0.8187, 0.8245, 0.9324], ["O", 0.9819, 0.4978, 0.9626], ["Ti", 0.5223, 0.4974, 0.9212], ["Hf", 0.0131, 0.6867, 0.934], ["O", 0.1906, 0.7113, 0.9083], ["Ti", 0.643, 0.1699, 0.7682], ["O", 0.6944, 0.3541, 0.6705], ["Ti", 0.7957, 0.0046, 0.7725], ["Hf", 0.9858, 0.1252, 0.704], ["O", 0.4225, 0.5628, 0.7773], ["Ti", 0.5229, 0.6522, 0.6993], ["O", 0.3572, 0.48, 0.7138], ["Hf", 0.1801, 0.4935, 0.7002], ["O", 0.3254, 0.6442, 0.6705], ["O", 0.5124, 0.9836, 0.7465], ["O", 0.4947, 0.1825, 0.7888], ["O", 0.1465, 0.3125, 0.6719], ["O", 0.1452, 0.3102, 0.9612], ["O", 0.1799, 0.5889, 0.7396], ["O", 0.5415, 0.3707, 0.7197], ["Ti", 0.711, 0.5276, 0.701], ["O", 0.7963, 0.0009, 0.7276], ["O", 0.4986, 0.9992, 0.6711], ["O", 0.8383, 0.9921, 0.9124], ["O", 0.3804, 0.4973, 0.8981], ["O", 0.4847, 0.0042, 0.9622], ["O", 0.6777, 0.563, 0.823], ["O", 0.845, 0.4873, 0.7216], ["O", 0.1013, 0.4081, 0.7919], ["Ti", 0.022, 0.1738, 0.9327], ["O", 0.1317, 0.445, 0.8675], ["O", 0.2295, 0.8515, 0.7308], ["O", 0.181, 0.8291, 0.962], ["O", 0.1472, 0.2174, 0.9004], ["O", 0.7652, 0.3763, 0.7847], ["O", 0.2733, 0.2365, 0.789], ["O", 0.4996, 0.4952, 0.9622], ["O", 0.1633, 0.8472, 0.6704], ["O", 0.8244, 0.1564, 0.6729], ["Hf", 0.9728, 0.4381, 0.7651], ["O", 0.6682, 0.1875, 0.9155], ["O", 0.0434, 0.9623, 0.7252], ["Ti", 0.5358, 0.9531, 0.8334], ["Ti", 0.4908, 0.1692, 0.9391], ["O", 0.1621, 0.2352, 0.7316], ["O", 0.899, 0.4815, 0.8451], ["O", 0.8261, 0.6528, 0.6702], ["Hf", 0.6128, 0.9853, 0.7054], ["Ti", 0.1567, 0.7758, 0.8066], ["O", 0.6778, 0.0488, 0.8615], ["O", 0.8456, 0.1844, 0.9625], ["O", 0.3532, 0.1707, 0.9634]]}, "definitions": "The barrier for holes is the channel's valence edge less the insulator's, and that for electrons is the insulator's conduction edge less the channel's. By our own rule, the glass's valence edge passes over one filled level for every 20 anions, which in oxides usually puts it 0.2 to 0.7 eV under the highest, and with nitrogen can put it further. Its conduction edge passes over up to as many empty levels that are spread over fewer than ten atoms.", "run_times": ["r²SCAN and HSE06 on the channel's crystal (8 atoms): 8 s on 16 vCPUs (Intel Xeon).", "melt, quench and vibrations of the glass with PET-MAD, 6 runs (105 atoms): 1,801 to 2,863 s each on 4 vCPUs (AMD EPYC).", "r²SCAN relaxation of the glass in the DFT code, 6 runs (105 atoms): 238 to 705 s each on 16 vCPUs (AMD EPYC, Intel Xeon).", "levels of the glass in the DFT code, once with HSE06 and twice with dielectric-dependent PBE0, 6 runs (105 atoms): 349 to 1,155 s each on 16 vCPUs (AMD EPYC, Intel Xeon).", "melt and quench of the insulator on the channel with PET-MAD, 10 runs (270 atoms): 1,122 to 3,413 s each on 16 vCPUs (AMD EPYC, Intel Xeon).", "r²SCAN relaxation of the stack in the DFT code, 10 runs (366 atoms): 233 to 692 s each on 16 vCPUs (AMD EPYC, Intel Xeon)."]}